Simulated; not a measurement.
{"formula": "C13H13NO3", "space_group": "P2_1", "property": "relaxed structure and formation energy", "method": {"name": "r²SCAN+rVV10", "program": "dft", "known_error": "On molecular and organic crystals with hydrogen in our tests, none with a Hubbard U, it put 14 formation energies 0.1 eV per atom below their measured enthalpies, and made volumes 5% too small, on average. Its competing phases and elements may have used any of our builds. Put on one zero, their energies agreed within 0.13 meV per atom in nine of ten, but about one magnetic run in fifty ended in another state."}, "notes": ["The hull is built from a list of measured and predicted phases of these elements, in the same method. Most of those were relaxed by a learned potential and then loosely by DFT, which in a few left the potential's cell as it was.", "The formation energy leaves out zero-point energy, which matters with so much hydrogen.", "The cohesive energy is relative to free atoms, and not to free molecules.", "An organic compound can lie far above the hull and still keep, since its bonds change only over high barriers.", "The groups are judged by their atoms' distances, and leave out bonds to metals.", "A label such as C1 counts that element's sites, in the structure's order.", "The formation energy is relative to graphite, H₂ molecules, O₂ molecules and N₂ molecules.", "Our list of phases has no other structure of this formula, so none was compared.", "In a crystal of molecules, the gap in r²SCAN+rVV10 was typically 35 to 45% narrower than by G₀W₀ in our tests."], "structure": {"cell": {"a": 8.068, "b": 6.274, "c": 10.548, "beta": 92.81}, "sites": [["C", "2a", 0.0209, 0.0055, 0.1557], ["C", "2a", 0.0522, 0.1573, 0.811], ["C", "2a", 0.0847, 0.8102, 0.1732], ["C", "2a", 0.0896, 0.2913, 0.4946], ["C", "2a", 0.1622, 0.5, 0.8316], ["C", "2a", 0.2785, 0.5234, 0.9495], ["C", "2a", 0.2976, 0.5216, 0.4205], ["C", "2a", 0.339, 0.3785, 0.3259], ["C", "2a", 0.3558, 0.2091, 0.8542], ["C", "2a", 0.3741, 0.7219, 0.4286], ["C", "2a", 0.4532, 0.4395, 0.2381], ["C", "2a", 0.4744, 0.1405, 0.7572], ["C", "2a", 0.4861, 0.7804, 0.34], ["H", "2a", -0.0042, 0.3021, 0.5647], ["H", "2a", 0.0299, 0.283, 0.3995], ["H", "2a", 0.0855, 0.1535, 0.1407], ["H", "2a", 0.166, 0.1498, 0.5138], ["H", "2a", 0.2134, 0.7629, 0.1723], ["H", "2a", 0.1994, 0.608, 0.7564], ["H", "2a", 0.2197, 0.459, 0.033], ["H", "2a", 0.2834, 0.2217, 0.3201], ["H", "2a", 0.3219, 0.6851, 0.9684], ["H", "2a", 0.3372, 0.0795, 0.9223], ["H", "2a", 0.3433, 0.8288, 0.5048], ["H", "2a", 0.4566, 0.4366, 0.6546], ["H", "2a", 0.4842, 0.3288, 0.1637], ["O", "2a", 0.0485, 0.962, 0.8103], ["O", "2a", 0.1862, 0.4808, 0.5091], ["O", "2a", 0.4186, 0.3968, 0.9181], ["N", "2a", 0.1937, 0.2777, 0.8011]], "relaxed_in": "r²SCAN+rVV10", "before_relaxation": {"source": "a measured one from the Crystallography Open Database", "space_group": "P2_1", "cell": {"a": 8.236, "b": 6.369, "c": 10.933, "beta": 92.94}, "sites": [["C", "2a", 0.0118, 0, 0.1599], ["C", "2a", 0.0615, 0.1575, 0.8148], ["C", "2a", 0.0728, 0.8089, 0.1721], ["C", "2a", 0.1019, 0.2996, 0.4893], ["C", "2a", 0.1686, 0.496, 0.827], ["C", "2a", 0.2806, 0.522, 0.9411], ["C", "2a", 0.3022, 0.5285, 0.413], ["C", "2a", 0.3409, 0.3898, 0.322], ["C", "2a", 0.3587, 0.2113, 0.8515], ["C", "2a", 0.3768, 0.7241, 0.4215], ["C", "2a", 0.4527, 0.4501, 0.2369], ["C", "2a", 0.4753, 0.1461, 0.7579], ["C", "2a", 0.4865, 0.783, 0.3364], ["H", "2a", 0.0238, 0.2956, 0.5515], ["H", "2a", 0.0463, 0.2943, 0.41], ["H", "2a", 0.0721, 0.12, 0.1452], ["H", "2a", 0.1736, 0.1813, 0.4989], ["H", "2a", 0.1826, 0.7749, 0.1724], ["H", "2a", 0.2008, 0.5878, 0.7605], ["H", "2a", 0.2296, 0.4708, 0.0134], ["H", "2a", 0.2931, 0.2576, 0.3174], ["H", "2a", 0.3113, 0.6677, 0.9536], ["H", "2a", 0.3462, 0.0974, 0.9106], ["H", "2a", 0.3529, 0.8154, 0.4845], ["H", "2a", 0.4647, 0.4146, 0.6582], ["H", "2a", 0.4791, 0.3567, 0.1756], ["O", "2a", 0.0571, 0.967, 0.8182], ["O", "2a", 0.1934, 0.4883, 0.5005], ["O", "2a", 0.418, 0.3963, 0.914], ["N", "2a", 0.1989, 0.2757, 0.8]]}}, "values": {"formation_energy_eV_per_atom": -0.178, "energy_above_hull_meV_per_atom": 236, "cohesive_energy_eV_per_atom": 4.98, "band_gap_eV": 3.28, "gap_is_direct": false, "least_direct_gap_eV": 3.29, "density_g_per_cm3": 1.44, "volume_Å3_per_atom": 8.89, "magnetic_order": "none", "covalent_groups_of_non_metals_per_formula_unit": {"C13H13NO3": 1}, "dimensions_of_bonding": 0, "is_polar": true, "nearest_neighbours_Å": {"C–H": 1.08, "C–O": 1.23, "C–C": 1.34, "C–N": 1.38}, "neighbours": {"C1, C3, C8, C10, C11 and C13": "1 H at 1.08 to 1.09 Å and 2 C at 1.34 to 1.49 Å (C–C–C 109 to 121°)", "C2": "1 O at 1.23 Å, 1 N at 1.38 Å and 1 C at 1.48 Å", "C4": "3 H at 1.09 Å and 1 O at 1.43 Å", "C5": "1 H at 1.10 Å, 1 N at 1.46 Å and 2 C at 1.49 and 1.53 Å", "C6": "2 H at 1.09 and 1.10 Å (110° apart), 1 O at 1.43 Å and 1 C at 1.53 Å (O–C–C 103°)", "C7": "1 O at 1.35 Å and 2 C at 1.39 and 1.40 Å", "C9": "1 H at 1.10 Å, 1 O at 1.44 Å, 1 N at 1.46 Å and 1 C at 1.50 Å", "C12": "3 C (1 at 1.39, 1 at 1.40 and 1 at 1.50 Å)", "H1, H2, H3, H4, H5, H6, H7, H8, H9, H10, H11, H12 and H13": "1 C at 1.08 to 1.10 Å", "O1": "1 C at 1.23 Å", "O2 and O3": "2 C at 1.35 to 1.44 Å (107 to 118° apart)", "N": "3 C (1 at 1.38 and 2 at 1.46 Å)"}, "lowest_mixture_of_other_formulas": [{"formula": "C", "share_of_atoms": 0.4}, {"formula": "NH3·H2O", "space_group": "Pbca", "share_of_atoms": 0.233, "formation_energy_eV_per_atom": -0.675}, {"formula": "H2O", "space_group": "R-3", "share_of_atoms": 0.2, "formation_energy_eV_per_atom": -1.067, "structure_is_from": "the Materials Project"}, {"formula": "CH4", "space_group": "I-43m", "share_of_atoms": 0.167, "formation_energy_eV_per_atom": -0.258, "structure_is_from": "the Materials Project"}], "energy_above_that_mixture_meV_per_atom": 236}, "measured": ["Measured at 290 K: a = 8.236 Å, b = 6.369 Å, c = 10.933 Å and β = 92.94° (Wright et al., Organic letters, 2015; COD 1555348). The relaxed volume is 6.9% smaller. In the measured cell, the relaxed fractional coordinates put every atom but H within 0.13 Å of its measured place, and every H within 0.29 Å. A measured place of H is often rough, above all where it was found with X-rays, which hardly see H and put it too near the atom that it is bonded to."], "notes_on_the_results": {"notes": ["DFT reaches this structure both by itself and after a learned potential has taken the relaxation's first steps. No distortion of lower symmetry was looked for, except any that an order of spins or orbitals brings, so the crystal may be unstable against one.", "Its volume ends 7% smaller than in the measured structure from which it began. The calculation leaves out thermal and zero-point expansion.", "The strongest bonds, judged by their lengths, form separate C₁₃H₁₃O₃N groups, and the shortest contact between those is H–O at 2.29 Å. Between atoms other than H it is C–O at 2.94 Å.", "No moments survive from a start with parallel spins.", "The band gap is indirect, from the zone-boundary point k = (0.5, 0, −0.5) to the zone-boundary point k = (0.5, 0, 0). At their nearest, the two edges' k-points lie 0.30 Å⁻¹ apart. The least direct gap lies at the zone-boundary point k = (0.5, 0, −0.5). Here k is in the reciprocal axes of the conventional cell."]}, "run_times": {"relaxation_and_ground_state": ["The learned potential PET-MAD, first guess at the structure, which DFT may not use (60 atoms): 26 s on 4 vCPUs (Intel Xeon).", "r²SCAN+rVV10 single point, 2 runs (60 atoms, 18 k-points, spin-polarised): 9 to 29 s each on 16 vCPUs.", "r²SCAN+rVV10 relaxation, 3 runs (60 atoms): from 12 s (72 k-points, 2 steps) to 45 s (12 k-points, 13 steps) on 16 vCPUs, summing to 86 s.", "r²SCAN+rVV10 single point with band energies, 2 runs (60 atoms, 18 k-points): 8 s (bands at 21 k-points) and 54 s (bands at 54 k-points) on 16 vCPUs (AMD EPYC).", "Together these used 51 vCPU-minutes."]}}